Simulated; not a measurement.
{"formula": "BiO(IO3)", "space_group": "Pca2_1", "property": "second-order optical susceptibility", "method": {"name": "r²SCAN perturbation theory to third order, for the electrons at low frequency with the ions held, on the structure from r²SCAN+rVV10", "program": "The DFT code, with our own scripts for the figures over directions", "known_error": "In our tests on 17 crystals with gaps over 1.5 eV in r²SCAN, a main entry was typically 15% from the one measured with infrared light and at worst 3 times it, in NaNO₂, and small entries were far rougher."}, "notes": ["The response has local fields but no excitons, and keeps r²SCAN's own gap, which is about 2.8 eV on its k-mesh, though a mesh can miss the band edges.", "d is half of χ⁽²⁾, in Voigt's notation with x, y and z along a, b and c. Symmetry, and Kleinman's at low frequency, gives the entries that aren't listed, and all change sign in the inverted crystal.", "A powder's d is Kurtz and Perry's root mean square over orientations, which ignores phase matching. The largest d is a size, without its sign.", "A direction in square brackets is a lattice vector's.", "Where a cation has a lone pair, as Pb, Bi and Sn can, r²SCAN can greatly overstate the polar distortion, as it did in PbTiO₃ and Sn₂P₂S₆.", "The tests that give the known error had no compound of Bi.", "The values leave out spin–orbit coupling.", "The remaining notes are on the crystal's structure and ground state.", "Without spin–orbit coupling, a wide gap in r²SCAN+rVV10 of an oxide of Bi is typically within about 10% of the measured edge of absorption.", "With spin–orbit coupling a gap in r²SCAN+rVV10 is usually too narrow, so it needn't be nearer the real one than the gap without."], "structure": {"cell": {"a": 5.621, "b": 11.016, "c": 5.702}, "sites": [["Bi", "4a", 0.016, 0.1102, 0], ["I", "4a", 0.0021, 0.368, 0.4776], ["O", "4a", 0.1177, 0.2189, 0.3859], ["O", "4a", 0.1531, 0.7017, 0.227], ["O", "4a", 0.2398, 0.001, 0.7359], ["O", "4a", 0.2418, 0.4315, 0.1342]], "relaxed_in": "r²SCAN+rVV10", "starting_structure": "a measured one from the Crystallography Open Database"}, "values": {"powder_d_pm_per_V": 9.27, "largest_d_with_pump_and_harmonic_polarised_alike_pm_per_V": 15.9, "light_polarised_for_that_d": "along [101]", "d_pm_per_V": {"d31": -11.4, "d33": -10.7, "d32": 2.45}, "refractive_indices_for_light_polarised": {"along a": 2.352, "along b": 2.228, "along c": 2.35}, "miller_ratio_pm_per_V": 0.113}, "ground_state": {"method": "r²SCAN+rVV10", "program": "dft", "energy_above_hull_meV_per_atom": 0, "magnetic_order": "none"}, "notes_on_the_results": {"notes": ["Miller's ratio is the powder's d over the cube of the mean linear susceptibility. The run bounds its own numerical error at 0.01 pm/V in an entry of d."]}, "run_times": {"this_property": ["r²SCAN DFPT Raman tensors and χ⁽²⁾ with their ground state (24 atoms, 18 k-points, 32-point k-mesh for the density and further k-points of its own for the field's response): 4.9 min on 16 vCPUs (Intel Xeon)."]}}